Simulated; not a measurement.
{"formula": "C21H14O5", "space_group": "P-1", "property": "orbital make-up of the electronic states", "method": {"name": "r²SCAN+rVV10, with Löwdin's projections of the states", "program": "our DFT code", "known_error": "In our tests on 61 crystals, our DFT code and VASP agreed within 0.05 eV on a centre and 1 point on a share nine times in ten, but another choice of orbitals often changes a share by 10 to 60% of itself, and typically moves a centre by 0.1 eV, or by 0.3 for an early metal's d and 0.7 for a metal's p."}, "notes": ["Our DFT code projects the states on free atoms' orbitals, made orthogonal by Löwdin's method, and our own script averages over energy, so counts and shares are approximate.", "A shell's centre is the mean energy of the middle 80% of its filled states, over all its element's atoms, and its marks are the means around their 10% and 90% points. Its count includes its share of the bonds, so a formally empty shell has one too.", "What a shell has below the lowest energy that is counted, as in the 2s bands of N, O and F, is left out, so its count can be short.", "Energies are from the valence-band top, and states are counted down to −12 eV. A shell may have gaps between its marks, so its centre is a mean and needn't be a level. Weight in a distant band can pull a mark far out, and the centre too.", "The shares of the highest filled and the lowest empty state are means over any states that are degenerate with them. Those within 0.3 eV can differ, since a flatter band nearby can outweigh that state.", "The rest of the states lies in shells that aren't named, such as most elements' outer s, or in no orbital, as between the atoms.", "The remaining notes are on the crystal's structure and ground state.", "In a crystal of molecules, the gap in r²SCAN+rVV10 was typically 35 to 45% narrower than by G₀W₀ in our tests."], "structure": {"cell": {"a": 7.794, "b": 8.237, "c": 12.431, "alpha": 91.01, "beta": 107.38, "gamma": 108.05}, "sites": [["C", "2i", 0.018, 0.2699, 0.0842], ["C", "2i", 0.0226, 0.2741, 0.9717], ["C", "2i", 0.119, 0.6551, 0.417], ["C", "2i", 0.1486, 0.3915, 0.1733], ["C", "2i", 0.1314, 0.8575, 0.1113], ["C", "2i", 0.1747, 0.4049, 0.9521], ["C", "2i", 0.1638, 0.864, 0.5763], ["C", "2i", 0.1764, 0.8375, 0.4684], ["C", "2i", 0.2054, 0.4219, 0.8394], ["C", "2i", 0.2235, 0.0274, 0.6349], ["C", "2i", 0.2519, 0.9828, 0.4167], ["C", "2i", 0.2522, 0.9876, 0.9632], ["C", "2i", 0.2601, 0.9843, 0.0799], ["C", "2i", 0.2635, 0.9868, 0.3027], ["C", "2i", 0.29, 0.5223, 0.1514], ["C", "2i", 0.3031, 0.5267, 0.0422], ["C", "2i", 0.3097, 0.1696, 0.589], ["C", "2i", 0.3291, 0.1449, 0.4832], ["C", "2i", 0.3815, 0.1259, 0.274], ["C", "2i", 0.4142, 0.1273, 0.162], ["C", "2i", 0.4793, 0.2809, 0.3519], ["H", "2i", 0.036, 0.4029, 0.614], ["H", "2i", 0.1085, 0.7518, 0.6159], ["H", "2i", 0.1362, 0.3795, 0.2576], ["H", "2i", 0.106, 0.4773, 0.7848], ["H", "2i", 0.1738, 0.5807, 0.4824], ["H", "2i", 0.1864, 0.2993, 0.795], ["H", "2i", 0.1737, 0.6445, 0.3474], ["H", "2i", 0.2105, 0.0427, 0.7187], ["H", "2i", 0.3481, 0.508, 0.85], ["H", "2i", 0.3612, 0.2998, 0.6311], ["H", "2i", 0.3931, 0.6198, 0.2192], ["H", "2i", 0.4171, 0.6284, 0.0267], ["H", "2i", 0.4166, 0.2501, 0.1293], ["H", "2i", 0.4457, 0.8839, 0.8294], ["O", "2i", 0.1156, 0.8548, 0.8859], ["O", "2i", 0.1448, 0.8475, 0.2237], ["O", "2i", 0.3588, 0.0973, 0.9272], ["O", "2i", 0.4058, 0.5913, 0.664], ["O", "2i", 0.4293, 0.2889, 0.448]], "relaxed_in": "r²SCAN+rVV10", "starting_structure": "a measured one from the Crystallography Open Database"}, "values": {"filled_shells": {"C 2p": {"electrons_per_atom": 2.6, "centre_eV": -5.0, "lower_mark_eV": -9.4, "upper_mark_eV": -1.1}, "H 1s": {"electrons_per_atom": 0.7, "centre_eV": -5.13, "lower_mark_eV": -9.1, "upper_mark_eV": -2.7}, "O 2p": {"electrons_per_atom": 4.3, "centre_eV": -4.5, "lower_mark_eV": -8.7, "upper_mark_eV": -1.2}}, "shares_within_0.3_eV_of_the_valence_band_top_percent": {"C 2p": 76, "O 2p": 17, "H 1s": 6, "the rest": 1}, "shares_within_0.3_eV_of_the_conduction_band_bottom_percent": {"C 2p": 81, "O 2p": 15, "H 1s": 1, "the rest": 3}, "shares_of_the_highest_filled_state_percent": {"C 2p": 77, "O 2p": 17, "H 1s": 5, "the rest": 1}, "shares_of_the_lowest_empty_state_percent": {"C 2p": 82, "O 2p": 14, "H 1s": 1, "the rest": 3}}, "ground_state": {"method": "r²SCAN+rVV10", "program": "our DFT code", "energy_above_hull_meV_per_atom": 221, "magnetic_order": "none"}, "notes_on_the_results": {"notes": ["The remaining notes are on the crystal's structure and ground state.", "Its volume ends 7% smaller than in the measured structure from which it began. The calculation leaves out thermal and zero-point expansion."]}, "run_times": {"this_property": ["Our DFT code, r²SCAN+rVV10 single point with density of states (80 atoms, 48 k-points, 280-point k-mesh for the density of states): 4.2 min on 16 vCPUs (Intel Xeon)."]}}